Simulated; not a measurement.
{"material": "amorphous Sc₀.₇Ga₀.₃O₁.₅ on GaN", "family": "amorphous insulators on GaN and silicon carbide", "design": {"channel": "GaN", "host": "Sc", "guest": "Ga", "share": 0.3, "nitrogen": 0}, "what": "one cell of amorphous Sc₀.₇Ga₀.₃O₁.₅", "formula": "Ga13Sc31O66", "method": "Quenched from the melt with the learned potential PET-MAD, which also gave the vibrations, and relaxed with its cell in r²SCAN (our DFT code). The gap with vibrations is from one snapshot, so its difference from the gap at rest is noisy. A gap is at Γ. It passes over one filled level for every 20 anions, and up to as many empty ones that are spread over fewer than ten atoms. Our DFT code is version 0.2.0, and VASP is version 6.6.1, in our patched build r10. PET-MAD gives forces in two ways, as the gradient of its energy and by a quicker direct prediction, which needn't agree with it. This cell was quenched with the gradient, and the glasses in the method's own check against measurements with the direct forces. The optical permittivity is from r²SCAN in VASP.", "check_against_measurements": {"summary": "Barriers for holes were compared with 18 photoemission values from three groups, mostly of simple oxides on GaN. A change of insulator within one group's values was 0.63 eV off, against 1.03 eV for predicting no change, but among the metal oxides alone it was hardly better than predicting no change. Barriers for electrons failed the same check (1.6 eV off, no better than no change), and oxynitrides, the interface's own dipole and the other properties are unchecked.", "properties": {"barrier for holes": {"bar": "missed, with an error in a change of 0.63 eV, where 0.5 was allowed and predicting no change gives 1.03", "least_change_taken_as_resolved": "0.65 eV"}}, "failed": {"barrier for electrons": "an error in a change of 1.63 eV, against a bar of 0.50 and 1.60 for predicting no change"}}, "known_limit": "Against 12 measured cases on GaN and SiC, ten of this method's conduction edges were within about 0.8 eV, as often high as low. MgO's was about 3 eV too low, and that of an oxide of Al and Ti 1.5 eV too high. So a change in the barrier for electrons between insulators was no better than predicting none.", "caveats": ["By our own rule, a cell is partly crystallised if its cations' strongest Bragg peak is over half a perfect crystal's. Glassy ones have 0.15 to 0.4 of it, and some lie between.", "The hybrid's gaps of these glasses can miss those of real films by about 2 eV either way. Silica's is 9.9 eV against a measured 8.9 (Afanas'ev and Stesmans, 2000), and MgO's barriers on GaN are 2.3 eV for holes and 0.1 for electrons, against a measured 1.2 and 2.8 (Supardan and colleagues, 2019)."], "quench_ps": 13.8, "partly_crystallised": false, "density_g_cm3": 4.14, "optical_permittivity_zz": 3.99, "gap_ev": {"r2scan": 4.16, "hse06": 5.257, "dielectric_dependent_pbe0": 6.006, "dielectric_dependent_pbe0_with_vibrations": 5.688}, "cations": {"Ga": {"anions_around": 4.538, "median_bond_angstrom": 1.884}, "Sc": {"anions_around": 5.839, "median_bond_angstrom": 2.11}}, "largest_force_left_ev_angstrom": 0.217, "structure_from_learned_potential": {"lattice_angstrom": [[11.093, 0.0, 0.0], [0.0, 11.093, 0.0], [0.0, 0.0, 11.093]], "sites_fractional": [["O", 0.0648, 0.1818, 0.3151], ["O", 0.0349, 0.7034, 0.1852], ["O", 0.132, 0.4362, 0.2309], ["Sc", 0.6333, 0.7471, 0.53], ["O", 0.4768, 0.8446, 0.4698], ["Ga", 0.6858, 0.9236, 0.3172], ["O", 0.958, 0.9046, 0.1018], ["O", 0.7464, 0.6712, 0.6655], ["O", 0.3175, 0.0836, 0.8779], ["Sc", 0.2149, 0.3989, 0.8684], ["O", 0.5422, 0.1266, 0.8668], ["Ga", 0.451, 0.9852, 0.8519], ["O", 0.883, 0.5448, 0.0444], ["O", 0.8718, 0.503, 0.8149], ["Sc", 0.3519, 0.3122, 0.4515], ["O", 0.2217, 0.9658, 0.5516], ["Ga", 0.423, 0.205, 0.9696], ["Sc", 0.1982, 0.2672, 0.1634], ["Sc", 0.9673, 0.3506, 0.3041], ["Sc", 0.8034, 0.2422, 0.5404], ["Sc", 0.5603, 0.5149, 0.348], ["O", 0.5999, 0.4471, 0.7368], ["O", 0.9828, 0.1678, 0.9296], ["Sc", 0.2084, 0.0802, 0.398], ["O", 0.1542, 0.4858, 0.7186], ["O", 0.4976, 0.6669, 0.2517], ["O", 0.0204, 0.446, 0.4629], ["O", 0.7556, 0.7336, 0.1654], ["O", 0.6156, 0.0527, 0.3899], ["O", 0.0312, 0.7168, 0.9125], ["O", 0.1714, 0.2329, 0.7826], ["Sc", 0.4006, 0.8089, 0.3145], ["O", 0.7707, 0.8217, 0.4151], ["O", 0.6515, 0.4779, 0.191], ["O", 0.7824, 0.2872, 0.852], ["O", 0.4251, 0.991, 0.6867], ["Sc", 0.3378, 0.7095, 0.9265], ["Sc", 0.1054, 0.3595, 0.5981], ["Sc", 0.7692, 0.1731, 0.1915], ["O", 0.4339, 0.0946, 0.0965], ["Sc", 0.2943, 0.1385, 0.6656], ["O", 0.5168, 0.3907, 0.4738], ["O", 0.7556, 0.0823, 0.0289], ["O", 0.5534, 0.8932, 0.2149], ["O", 0.309, 0.2152, 0.2925], ["Sc", 0.1508, 0.5815, 0.4014], ["O", 0.2815, 0.8504, 0.0456], ["Sc", 0.3476, 0.5759, 0.1713], ["Sc", 0.8354, 0.9318, 0.6582], ["O", 0.3904, 0.2898, 0.6628], ["O", 0.297, 0.3089, 0.0111], ["O", 0.23, 0.7087, 0.539], ["O", 0.8024, 0.8406, 0.8561], ["Sc", 0.9213, 0.8214, 0.2673], ["Ga", 0.7009, 0.1488, 0.8878], ["O", 0.8379, 0.2326, 0.365], ["Sc", 0.3563, 0.8352, 0.6128], ["Sc", 0.8548, 0.6595, 0.8976], ["Ga", 0.0949, 0.8165, 0.7925], ["O", 0.171, 0.1024, 0.0808], ["O", 0.0454, 0.9407, 0.3679], ["O", 0.2544, 0.7697, 0.7703], ["Sc", 0.0679, 0.5469, 0.0979], ["Sc", 0.5553, 0.0452, 0.5568], ["O", 0.8174, 0.0643, 0.7833], ["Sc", 0.8911, 0.9791, 0.9554], ["O", 0.2623, 0.4685, 0.5032], ["O", 0.6582, 0.9027, 0.643], ["O", 0.8798, 0.3066, 0.1387], ["Sc", 0.0927, 0.8346, 0.5103], ["Ga", 0.7537, 0.5034, 0.7015], ["O", 0.5033, 0.842, 0.9134], ["O", 0.8732, 0.0579, 0.5328], ["Ga", 0.1451, 0.1139, 0.9116], ["O", 0.9972, 0.8394, 0.662], ["O", 0.0018, 0.6944, 0.4312], ["O", 0.3161, 0.9714, 0.2787], ["Sc", 0.6321, 0.7733, 0.7888], ["Ga", 0.5461, 0.3336, 0.6288], ["Sc", 0.4713, 0.1013, 0.2853], ["Ga", 0.7865, 0.5706, 0.1761], ["Ga", 0.5425, 0.3595, 0.149], ["Ga", 0.918, 0.2005, 0.7829], ["O", 0.6795, 0.6032, 0.4358], ["O", 0.1993, 0.2198, 0.5263], ["O", 0.2228, 0.6149, 0.0363], ["Sc", 0.5313, 0.5057, 0.8958], ["Ga", 0.2989, 0.0003, 0.1107], ["O", 0.6628, 0.6399, 0.9133], ["O", 0.7891, 0.4255, 0.5606], ["Sc", 0.5866, 0.7492, 0.0996], ["O", 0.642, 0.198, 0.614], ["O", 0.0793, 0.9544, 0.8867], ["O", 0.8254, 0.0068, 0.2635], ["O", 0.4872, 0.7135, 0.6723], ["Ga", 0.9369, 0.0757, 0.3766], ["Sc", 0.2937, 0.5754, 0.6576], ["O", 0.5335, 0.3433, 0.9856], ["O", 0.2687, 0.6761, 0.2968], ["O", 0.4092, 0.1262, 0.4739], ["Sc", 0.8983, 0.3731, 0.9687], ["O", 0.0739, 0.4073, 0.9764], ["O", 0.955, 0.2657, 0.6427], ["Sc", 0.0994, 0.8101, 0.0553], ["Sc", 0.8634, 0.5691, 0.4644], ["O", 0.4624, 0.6241, 0.0309], ["O", 0.8787, 0.5136, 0.2968], ["O", 0.4194, 0.4263, 0.242], ["O", 0.3613, 0.5332, 0.8312], ["O", 0.5976, 0.2231, 0.2186]]}, "structure_after_r2scan": {"lattice_angstrom": [[11.35, -0.277, -0.061], [-0.277, 10.917, -0.001], [-0.061, -0.001, 10.87]], "sites_fractional": [["O", 0.0568, 0.1821, 0.2908], ["O", 0.0565, 0.7081, 0.193], ["O", 0.1163, 0.4534, 0.2405], ["Sc", 0.5934, 0.7358, 0.5424], ["O", 0.4629, 0.8681, 0.4631], ["Ga", 0.6745, 0.9298, 0.3288], ["O", 0.9588, 0.9107, 0.1048], ["O", 0.7139, 0.7347, 0.6762], ["O", 0.3401, 0.0444, 0.9013], ["Sc", 0.2363, 0.4303, 0.8962], ["O", 0.5604, 0.1317, 0.8694], ["Ga", 0.4822, 0.9867, 0.8176], ["O", 0.8915, 0.5204, 0.0347], ["O", 0.874, 0.5557, 0.7643], ["Sc", 0.3343, 0.3404, 0.4188], ["O", 0.2149, 0.9754, 0.5279], ["Ga", 0.4234, 0.2085, 0.929], ["Sc", 0.1632, 0.2484, 0.1406], ["Sc", 0.9674, 0.3542, 0.3151], ["Sc", 0.807, 0.2236, 0.5578], ["Sc", 0.5807, 0.4978, 0.3606], ["O", 0.6027, 0.4437, 0.7414], ["O", 0.0054, 0.1646, 0.922], ["Sc", 0.2032, 0.0791, 0.3661], ["O", 0.1673, 0.463, 0.7338], ["O", 0.5023, 0.6497, 0.2889], ["O", 0.0134, 0.4682, 0.4687], ["O", 0.7856, 0.7096, 0.185], ["O", 0.607, 0.0737, 0.3641], ["O", 0.0444, 0.7052, 0.9379], ["O", 0.151, 0.13, 0.7407], ["Sc", 0.4096, 0.8183, 0.296], ["O", 0.6969, 0.8902, 0.4915], ["O", 0.6416, 0.5046, 0.1657], ["O", 0.7869, 0.3103, 0.8467], ["O", 0.4101, 0.9977, 0.666], ["Sc", 0.3454, 0.7201, 0.9301], ["Sc", 0.1085, 0.3722, 0.5866], ["Sc", 0.7588, 0.1693, 0.204], ["O", 0.4467, 0.137, 0.0959], ["Sc", 0.2952, 0.1353, 0.6295], ["O", 0.4939, 0.4008, 0.4948], ["O", 0.7761, 0.1108, 0.0178], ["O", 0.5744, 0.8638, 0.2096], ["O", 0.286, 0.2268, 0.2689], ["Sc", 0.1343, 0.606, 0.3855], ["O", 0.2961, 0.8389, 0.0666], ["Sc", 0.3534, 0.5701, 0.1845], ["Sc", 0.8118, 0.9101, 0.6524], ["O", 0.3978, 0.2628, 0.7308], ["O", 0.265, 0.2598, 0.9639], ["O", 0.1886, 0.7216, 0.5335], ["O", 0.8191, 0.8471, 0.8763], ["Sc", 0.9259, 0.8111, 0.2582], ["Ga", 0.7194, 0.1518, 0.8593], ["O", 0.8457, 0.215, 0.3792], ["Sc", 0.3307, 0.8432, 0.5905], ["Sc", 0.8623, 0.6594, 0.9035], ["Ga", 0.0906, 0.8012, 0.8], ["O", 0.1788, 0.0647, 0.0877], ["O", 0.0522, 0.9458, 0.349], ["O", 0.2443, 0.762, 0.7681], ["Sc", 0.074, 0.5569, 0.0838], ["Sc", 0.5538, 0.0347, 0.5453], ["O", 0.838, 0.0717, 0.7656], ["Sc", 0.9038, 0.9938, 0.9594], ["O", 0.2482, 0.4852, 0.4933], ["O", 0.6294, 0.9518, 0.7163], ["O", 0.8804, 0.299, 0.1529], ["Sc", 0.0653, 0.8541, 0.5154], ["Ga", 0.7653, 0.4358, 0.7312], ["O", 0.4879, 0.8343, 0.8906], ["O", 0.9112, 0.0321, 0.539], ["Ga", 0.1748, 0.0981, 0.9097], ["O", 0.9839, 0.8331, 0.6781], ["O", 0.9637, 0.7149, 0.4257], ["O", 0.3406, 0.9884, 0.2684], ["Sc", 0.6523, 0.7994, 0.8289], ["Ga", 0.5294, 0.3205, 0.6417], ["Sc", 0.4648, 0.1421, 0.2844], ["Ga", 0.8028, 0.5413, 0.1715], ["Ga", 0.5383, 0.3678, 0.1353], ["Ga", 0.9908, 0.1481, 0.7449], ["O", 0.6838, 0.6126, 0.4529], ["O", 0.1988, 0.237, 0.5056], ["O", 0.2423, 0.5731, 0.0275], ["Sc", 0.5335, 0.5238, 0.8894], ["Ga", 0.3348, 0.0075, 0.0869], ["O", 0.6735, 0.6459, 0.9379], ["O", 0.7822, 0.4036, 0.5662], ["Sc", 0.609, 0.6987, 0.1341], ["O", 0.6351, 0.1957, 0.6136], ["O", 0.085, 0.9406, 0.8984], ["O", 0.8196, 0.9875, 0.2724], ["O", 0.4338, 0.6932, 0.6212], ["Ga", 0.9402, 0.0693, 0.3725], ["Sc", 0.2858, 0.591, 0.6531], ["O", 0.4939, 0.3653, 0.9766], ["O", 0.2773, 0.6842, 0.2942], ["O", 0.4083, 0.1584, 0.4683], ["Sc", 0.9184, 0.3232, 0.9792], ["O", 0.0854, 0.3869, 0.0014], ["O", 0.963, 0.2743, 0.645], ["Sc", 0.1112, 0.8464, 0.0679], ["Sc", 0.854, 0.5631, 0.4863], ["O", 0.4631, 0.6291, 0.0446], ["O", 0.8405, 0.4816, 0.3192], ["O", 0.4265, 0.4169, 0.2512], ["O", 0.3723, 0.5535, 0.8247], ["O", 0.6143, 0.2626, 0.2293]]}, "run_times": ["r²SCAN and HSE06 on the channel's crystal in our DFT code (4 atoms): 11 s on 16 vCPUs (Intel Xeon).", "melt and quench of the insulator on the channel with PET-MAD, 10 runs (292 atoms): 1,356 to 5,800 s each on 16 vCPUs (AMD EPYC).", "r²SCAN relaxation of the stack in our DFT code, 10 runs (382 atoms): 330 to 889 s each on 16 vCPUs (AMD EPYC, Intel Xeon).", "melt, quench and vibrations of the glass with PET-MAD, on its energy's gradient, 6 runs (110 atoms): 4,168 to 4,472 s each on 4 vCPUs (AMD EPYC).", "r²SCAN relaxation of the glass in our DFT code, 6 runs (110 atoms): 102 to 1,292 s each on 16 vCPUs (AMD EPYC, Intel Xeon).", "levels of the glass in our DFT code, once with HSE06 and twice with dielectric-dependent PBE0, 6 runs (110 atoms): 238 to 646 s each on 16 vCPUs (AMD EPYC, Intel Xeon)."]}